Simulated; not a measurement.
{"formula": "Sr3Mg2Cu2As4", "space_group": "P-3m1", "property": "point defect", "of": {"defect": "interstitial H"}, "method": {"name": "r²SCAN supercell at one k-point, searched from several starting structures in PBEsol, corrected for its size, and set against HSE06's band edges", "program": "VASP 6.6.1, with our DFT code for the band edges and the permittivity, and pydefect 0.10.1 for the correction", "known_error": "Hydrogen's levels were 0.07 eV from measured ones on average in eight semiconductors; formation energies were 0.5 eV off for Schottky and Frenkel pairs, nearly all in halides, and a like calculation of neutral oxygen vacancies was 0.8 eV off."}, "notes": ["Charges from +1 to −1 were calculated, in a supercell of 77 atoms whose images lie 11.4 Å apart. There, at one mean-value k-point, away from Γ, VASP relaxed 14 defect structures with PBEsol, and then, with r²SCAN, the best at each charge that the defect held. A relaxation stops, often at its first step in the second functional, once it is predicted to gain under 4 meV more in the first or 8 meV in the second, and that gain is counted. One that runs out of steps may have up to 50 meV left. The size correction (after Kumagai and Oba) uses a static permittivity of 15.8 to 16.1 by axis.", "H₂ is taken as no richer than at 1000 K and 1 bar, and all else is at 0 K.", "Only its likeliest places were calculated, so a lower one may have been missed. Only the nearest neighbours are listed, so longer bonds may be left out."], "structure": {"cell": {"a": 4.317, "c": 15.979}, "sites": [["Sr", "1a", 0, 0, 0], ["Sr", "2c", 0, 0, 0.265], ["Mg", "2d", "1/3", "2/3", 0.4405], ["Cu", "2d", "1/3", "2/3", 0.867], ["As", "2d", "1/3", "2/3", 0.1325], ["As", "2d", "1/3", "2/3", 0.6113]], "relaxed_in": "r²SCAN", "starting_structure": "a calculated one from the Alexandria database"}, "values": {"host_band_gap_eV": 1.0, "stable_charges": [0, -1], "transition_levels": [{"charges": "0/-1", "above_valence_band_eV": 0.02, "below_conduction_band_eV": 0.98, "kind": "shallow acceptor"}], "formation_energy_with_fermi_level_at_valence_band_top_eV": {"+1": 1.52, "0": 1.21, "-1": 1.22}, "formation_energy_with_fermi_level_in_mid_gap_eV": 0.72, "growth_for_these_energies": {"favours_the_defect": "most", "chemical_potentials_from_elements_at_0_K_eV": {"H": -0.71}, "in_equilibrium_with": ["H₂ gas at 1000 K and 1 bar"]}}, "ground_state": {"method": "r²SCAN", "program": "our DFT code", "energy_above_hull_meV_per_atom": 7, "magnetic_order": "none"}, "notes_on_the_results": {"notes": ["Aligned by the mean electrostatic potential, HSE06's valence-band top lies 0.31 eV below r²SCAN's, and its conduction-band bottom 0.11 eV above r²SCAN's, whose gap is 0.58 eV with the supercell's settings. Unless it is said below, a deep level stays put while those edges move, so its depth changes by that edge's shift.", "The level (0/−1) is shallow: no deeper state of its hole was found by a search that began in PBEsol, and a hydrogen-like model with a calculated band mass of 0.3 free-electron masses binds it by roughly 0.016 eV. No positive state was found to be stable in the gap (though the crossing (+1/−1) lies only 0.15 eV inside the valence band).", "At a charge of −1, it has 1 Cu at 1.62 Å and 3 Sr at 2.41 Å.", "At a charge of +1 it or the atoms near it can rearrange, but the best such structure that was found misses being stable by 0.32 eV where it comes nearest: it has 1 Cu at 1.66 Å and 1 As at 1.66 Å.", "The remaining notes are on the crystal's structure and ground state.", "At its size, the gap in r²SCAN is typically 20 to 40% too narrow, by our tests, and can be under half the real one."]}, "run_times": {"this_property": ["Our DFT code, r²SCAN single point (11 atoms, 54 k-points): 9 s on 4 vCPUs (AMD EPYC).", "Our DFT code, HSE06 single point with band energies, 2 runs (11 atoms, 98 k-points, bands at 1 k-point): 71 to 73 s each on 16 vCPUs (AMD EPYC).", "Our DFT code, r²SCAN single point with band energies (11 atoms, 98 k-points, bands at 4 k-points): 9 s on 4 vCPUs (AMD EPYC).", "Our DFT code, r²SCAN DFPT Γ-point phonons, permittivity and Born charges with their ground state (11 atoms, 98 k-points, 242-point k-mesh for the density and further k-points of its own for the field's response): 2.4 min on 16 vCPUs (AMD EPYC).", "pydefect, finite-size charge corrections, 14 runs: 2 to 3 s each on 4 vCPUs (AMD EPYC), summing to 36 s.", "Its runs, timed or not, include those on the perfect crystal, and any on an element, but not those behind its hull of competing phases."]}}